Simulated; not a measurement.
{"formula": "Mn2CrS6", "space_group": "C2/m", "property": "Bader charges", "method": {"name": "r²SCAN+rVV10, with Bader's analysis of the density", "program": "our DFT code", "known_error": "In our tests on over 100 crystals, our DFT code's and VASP's mean charges of an element differed by 0.01 e in the median, and by about 0.3 e at most, in perchlorates, where our DFT code's match a calculation with all the electrons."}, "notes": ["Sites are numbered by element in the order of the structure's list, and are given only where an element's atoms differ by 0.05 e or more.", "A Bader charge is not an oxidation state: in a salt it's usually smaller, and in an alloy it also counts how the atoms share the space.", "Our own script averages the atoms' charges, and gives any maximum of the density on a bond between two like atoms of a non-metal or metalloid to those atoms.", "Electrons between the atoms, as in an electride, count as an atom's unless the density has a maximum there.", "The remaining notes are on the crystal's structure and ground state.", "Without a U, r²SCAN+rVV10 can turn an insulating sulfide or selenide with moments into a metal, as r²SCAN did GaV₄S₈ in our tests, though most such metals had no gap in HSE06 either.", "r²SCAN+rVV10 can give a metal moments that are too large, or that the real one lacks, and can choose the wrong order."], "structure": {"cell": {"a": 14.836, "b": 3.344, "c": 6.859, "beta": 104.89}, "sites": [["Mn", "4i", 0.3339, 0, 0.6666], ["Cr", "2a", 0, 0, 0], ["S", "4i", 0.1653, 0, 0.096], ["S", "4i", 0.1698, 0, 0.5728], ["S", "4i", 0.4956, 0, 0.7538]], "relaxed_in": "r²SCAN+rVV10", "starting_structure": "a calculated one from the Alexandria database"}, "values": {"mean_charges_e": {"Mn": 1.33, "Cr": 1.39, "S": -0.67}, "charges_of_unlike_sites_e": {"S1": -0.68, "S2": -0.64, "S3": -0.7}, "mean_basin_volumes_Å3": {"Mn": 8.9, "Cr": 9.1, "S": 22.9}}, "ground_state": {"method": "r²SCAN+rVV10", "program": "our DFT code", "energy_above_hull_meV_per_atom": 48, "magnetic_order": "ferromagnetic"}, "run_times": {"this_property": ["Our DFT code, r²SCAN+rVV10 single point with Bader charges (9 atoms, 640 k-points, spin-polarised): 64 s on 16 vCPUs (AMD EPYC)."]}}